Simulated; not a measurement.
{"formula": "Pb2UO2(TeO3)3", "space_group": "P2_1/c", "property": "effective masses", "method": {"name": "r²SCAN without spin–orbit coupling or phonons, as the bare bands' conductivity masses, averaged over each edge's carriers at 300 K", "program": "The DFT code and BoltzTraP2 26.3.1"}, "notes": ["A carrier's mass is the harmonic mean over directions.", "The distance to the next band is the least at one k-point, among the states within 0.1 eV of the edge.", "A density-of-states mass gives the effective density of states at 300 K, and can lie under the conductivity mass where a band isn't parabolic.", "Values are capped at 50 mₑ. A heavier mass is only rough, and the interpolation's noise can make it far too light.", "In reality an actinide's 5f bands are much changed by spin–orbit coupling and by correlation, which are left out, so the figures for any edge that is made of them are only a rough guide.", "Coordinates of k are in the reciprocal axes of the conventional cell.", "The remaining notes are on the crystal's structure and ground state.", "Where empty 5f levels set the gap, that in r²SCAN can be far narrower than a hybrid functional's, and we haven't tested it against measurement.", "With spin–orbit coupling a gap in r²SCAN is usually too narrow, so it needn't be nearer the real one than the gap without."], "caution": "Some of these results are doubtful; see the notes after them.", "structure": {"cell": {"a": 7.05, "b": 13.52, "c": 13.414, "beta": 120.1}, "sites": [["Pb", "4e", 0.1537, 0.0556, 0.4331], ["Pb", "4e", 0.1967, 0.0068, 0.9387], ["U", "4e", 0.1332, 0.2191, 0.7423], ["Te", "4e", 0.1682, 0.7419, 0.5733], ["Te", "4e", 0.4821, 0.5179, 0.7588], ["Te", "4e", 0.4803, 0.7371, 0.4128], ["O", "4e", 0.0098, 0.0972, 0.7296], ["O", "4e", 0.058, 0.7224, 0.1748], ["O", "4e", 0.079, 0.6079, 0.5522], ["O", "4e", 0.0846, 0.1987, 0.5498], ["O", "4e", 0.2072, 0.7117, 0.4067], ["O", "4e", 0.2572, 0.1591, 0.2606], ["O", "4e", 0.2495, 0.5245, 0.1156], ["O", "4e", 0.3506, 0.1769, 0.9402], ["O", "4e", 0.4378, 0.1482, 0.7552], ["O", "4e", 0.4992, 0.6309, 0.9573], ["O", "4e", 0.5011, 0.0341, 0.1333]], "relaxed_in": "r²SCAN", "starting_structure": "a measured one from the Crystallography Open Database"}, "values": {"electron_mass_mₑ": "over 50", "electron_masses_by_direction_mₑ": {"at 10° from a": "over 50", "at 10° from the normal to the ab plane": "over 50", "along b": "over 50"}, "electron_density_of_states_mass_mₑ": 35, "effective_density_of_conduction_states_at_300_K_per_cm3": 5.2e+21, "conduction_bottom_at": "zone-boundary point k = (0, 0.5, 0)", "distance_to_the_next_conduction_band_eV": 0.0, "hole_mass_mₑ": 8.1, "hole_masses_by_direction_mₑ": {"along b": 4.6, "at 14° from c": 12, "at 14° from the normal to the bc plane": 14}, "hole_density_of_states_mass_mₑ": 9.5, "effective_density_of_valence_states_at_300_K_per_cm3": 7.4e+20, "valence_top_at": "near k = (0.06, 0, −0.33)", "distance_to_the_next_valence_band_eV": 0.0}, "ground_state": {"method": "r²SCAN", "program": "dft", "energy_above_hull_meV_per_atom": 0, "magnetic_order": "none"}, "notes_on_the_results": {"notes": ["The conduction band comes within 0.02 eV of its bottom at a point near k = (0.06, 0, −0.33) too.", "Electrons, whose edge lies at the zone-boundary point k = (0, 0.5, 0): 130 mₑ at 10° from a, 490 at 10° from the normal to the ab plane and 1800 along b, with a harmonic mean of 290. Their band comes within 0.02 eV of that edge at a point near k = (0.06, 0, −0.33), where the gap counts as direct. Their density-of-states mass, with all bands and valleys, is 34.9 mₑ. Two bands meet at the edge, to within 5 meV.", "HSE06 puts the conduction bottom at zone-boundary point k = (0, 0, 0.5), so the electrons' masses may differ from these.", "HSE06 puts the valence top at zone-boundary point k = (0, 0, 0.5), so the holes' masses may differ from these.", "The remaining notes are on the crystal's structure and ground state.", "The ground state's band edges weren't searched for again with spin–orbit coupling, so its gap with that may be too wide."], "on_the_method": {"known_error": "We have no test on bands as narrow as its electrons' and holes', whose masses depend strongly on the functional, and whose real carriers often hop as small polarons."}}, "run_times": {"this_property": ["r²SCAN single point with band energies, 6 runs (68 atoms, 8 k-points): from 18 s (bands at 2 k-points) to 15 min (bands at 320 k-points) on 16 vCPUs (Intel Xeon), summing to 29 min.", "BoltzTraP2, band interpolation and Boltzmann transport (68 atoms, 28 bands, 394 irreducible k-points): 4 s on 4 vCPUs (Intel Xeon).", "Together these used 7.9 vCPU-hours."]}}